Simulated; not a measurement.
{"formula": "ScCo2Al", "space_group": "P4/mmm", "property": "relaxed structure and formation energy", "method": {"name": "r²SCAN", "program": "dft", "known_error": "On magnetic metals in our tests, it missed measured formation enthalpies by 0.08 eV per atom and volumes by 2% on average. Its competing phases and elements may have used any of our builds. Put on one zero, their energies agreed within 0.13 meV per atom in nine of ten, but about one magnetic run in fifty ended in another state."}, "notes": ["A learned potential took the relaxation's first steps, and DFT finished it. No distortion of lower symmetry was looked for, except any that an order of spins or orbitals brings, so the crystal may be unstable against one.", "The hull is built from a list of measured and predicted phases of these elements, in the same method. Most of those were relaxed by a learned potential and then loosely by DFT, which in a few left the potential's cell as it was.", "In our tests the cohesive energies of 22 transition metals missed by 0.4 eV per atom on average, and a compound carries its elements' errors in proportion.", "The states at the Fermi level are averaged over about 0.1 eV.", "The formation energy is relative to hcp Sc (ferromagnetic in r²SCAN, unlike the real metal; the moments lower that metal by about 40 meV per Sc atom), ferromagnetic fcc Co (lower in r²SCAN than its usual form) and fcc Al.", "r²SCAN puts the magnetic metals Cr, Fe and Co too low in energy beside many of their compounds, so one that has been made can seem unstable, most of all where that element is among its competing phases. In our tests, the formation energies of CoSb, Co₂P, Zr₂Co, HfCo₂, FeGe, FeSi and Cr₃Si lay about 0.1 to 0.2 eV per atom above measured ones, but those of Pt's alloys with Cr or Fe (CrPt₃, FePt, FePt₃ and Fe₃Pt) lay about as far below.", "r²SCAN can give a metal moments that are too large, or that the real one lacks, and can choose the wrong order."], "structure": {"cell": {"a": 4.228, "c": 2.974}, "sites": [["Sc", "1a", 0, 0, 0], ["Co", "2e", 0, 0.5, 0.5], ["Al", "1c", 0.5, 0.5, 0]], "relaxed_in": "r²SCAN", "before_relaxation": {"source": "a calculated one from the Open Quantum Materials Database", "space_group": "P4/mmm", "cell": {"a": 4.154, "c": 3.052}, "sites": [["Sc", "1a", 0, 0, 0], ["Co", "2e", 0, 0.5, 0.5], ["Al", "1c", 0.5, 0.5, 0]]}}, "values": {"formation_energy_eV_per_atom": -0.365, "energy_above_hull_meV_per_atom": 56, "cohesive_energy_eV_per_atom": 4.63, "band_gap_eV": 0.0, "states_at_fermi_level_per_eV_per_atom": 0.43, "unenhanced_sommerfeld_coefficient_mJ_per_K2_per_mol_of_atoms": 1.01, "density_g_per_cm3": 5.93, "volume_Å3_per_atom": 13.29, "magnetic_order": "antiferromagnetic", "kind_of_order_is_decided_in_this_method": true, "net_moment_μB_per_formula_unit": 0.0, "dimensions_of_bonding": 3, "is_polar": false, "nearest_neighbours_Å": {"Co–Al": 2.58, "Sc–Co": 2.58}, "neighbours": {"Sc": "8 Co at 2.58 Å, 2 Sc at 2.97 Å and 4 Al at 2.99 Å", "Co": "4 Sc at 2.58 Å, 4 Al at 2.58 Å and 6 Co (2 at 2.97 and 4 at 2.99 Å)", "Al": "8 Co at 2.58 Å, 2 Al at 2.97 Å and 4 Sc at 2.99 Å"}, "lowest_mixture_of_other_formulas": [{"formula": "Sc2Co3Al", "space_group": "P6_3/mmc", "share_of_atoms": 0.75, "formation_energy_eV_per_atom": -0.382, "structure_is_from": "Alexandria"}, {"formula": "CoAl", "space_group": "Pm-3m", "share_of_atoms": 0.25, "formation_energy_eV_per_atom": -0.537, "structure_is_from": "the Materials Project"}], "energy_above_that_mixture_meV_per_atom": 56}, "notes_on_the_results": {"notes": ["Another structure of this formula, one from the Materials Project in space group Fm-3m, lies 51 meV per atom below the crystal. That structure has a formation energy of −0.416 eV per atom and 13.0 Å³ per atom, and is listed with 4 atoms in its primitive cell. On its own mesh of k-points, that structure's gap is zero in r²SCAN."]}, "run_times": {"relaxation_and_ground_state": ["The learned potential PET-OMat, first guess at the structure, which DFT may not use (4 atoms): 8 s on 4 vCPUs (AMD EPYC).", "r²SCAN single point, 17 runs: from 4 s (4 atoms, 800 k-points, light settings) to 34 s (8 atoms, 400 k-points, spin-polarised, light settings) on 4 vCPUs (Intel Xeon), summing to 4.4 min.", "r²SCAN single point, 2 runs (spin-polarised): 9 s (16 atoms, 224 k-points, light settings) and 16 s (8 atoms, 2,028 k-points) on 16 vCPUs (AMD EPYC).", "r²SCAN relaxation, 3 runs (4 atoms, 686 k-points, spin-polarised): from 18 s (6 steps) to 28 s (5 steps) on 4 vCPUs, summing to 66 s.", "r²SCAN relaxation, 6 runs (spin-polarised): from 8 s (4 atoms, 686 k-points, 5 steps) to 24 s (4 atoms, 3,840 k-points, 4 steps) on 16 vCPUs (AMD EPYC), summing to 95 s.", "r²SCAN single point (8 atoms, 400 k-points, spin-polarised, light settings): 33 s on 4 vCPUs (Intel Xeon).", "r²SCAN single point with band energies (8 atoms, 2,028 k-points, bands at 207 k-points, spin-polarised): 27 s on 16 vCPUs (AMD EPYC).", "Together these used 64 vCPU-minutes."]}}